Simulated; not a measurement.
{"formula": "La6RhAg5", "space_group": "Cmmm", "property": "plasma frequency and Fermi velocity", "method": {"name": "r²SCAN", "program": "The DFT code and BoltzTraP2 26.3.1", "known_error": "In our tests on 28 metals, its plasma frequencies missed the measured ones by 13% in the median and were mostly too high, most of all in the magnets Fe and FeSn, at 1.7 and 2.6 times the measured."}, "notes": ["The sums over the Fermi surface are at 300 K, without spin–orbit coupling. The plasma frequency is Drude's, unscreened. All electrons are taken to have one mean free path λ, which isn't calculated. Correlations that make electrons heavier are left out."], "caution": "Some of these results are doubtful; see the notes after them.", "values": {"plasma_frequency_eV": 3.64, "rms_fermi_velocity_1e5_m_per_s": 3.88, "resistivity_times_mean_free_path_1e-16_ohm_m2": 15.5, "lowest_plasma_frequency_eV": 3.23, "highest_plasma_frequency_eV": 4.02, "resistivity_times_mean_free_path_along_best_axis_1e-16_ohm_m2": 12.8, "resistivity_times_mean_free_path_along_worst_axis_1e-16_ohm_m2": 19.1}, "structure": {"cell": {"a": 5.296, "b": 16.009, "c": 7.588}, "sites": [["La", "4k", 0, 0, 0.2324], ["La", "8n", 0, 0.3449, 0.2421], ["Rh", "2b", 0.5, 0, 0], ["Ag", "2c", 0.5, 0, 0.5], ["Ag", "4i", 0, 0.1833, 0], ["Ag", "4j", 0, 0.172, 0.5]], "relaxed_in": "r²SCAN", "starting_structure": "a calculated one from the Alexandria database"}, "ground_state": {"method": "r²SCAN", "program": "dft", "energy_above_hull_meV_per_atom": 28, "magnetic_order": "none"}, "notes_on_the_results": {"notes": ["The plasma frequency is 4.02 eV along a, 3.63 along b and 3.23 along c, with a root mean square of 3.64. On their own k-mesh, these sums have 0.90 states per eV and atom at the Fermi level.", "The resistivity times λ is 12.8 × 10⁻¹⁶ Ω m² along a, 15.9 along b and 19.1 along c, with a harmonic mean of 15.5.", "A check of the slopes at some points suggests that the interpolation makes the plasma frequency about 4% too low."]}, "run_times": {"this_property": ["r²SCAN single point with band energies, 38 runs (12 atoms, 144 k-points): from 13 s (bands at 50 k-points) to 83 s (bands at 783 k-points) on 16 vCPUs, summing to 31 min.", "BoltzTraP2, band interpolation and Boltzmann transport, 5 runs (12 atoms, 10 bands): from 3 s (50 irreducible k-points) to 19 s (1,881 irreducible k-points) on 4 vCPUs (Intel Xeon), summing to 35 s.", "BoltzTraP2, band interpolation and Boltzmann transport, 2 runs (12 atoms, 10 bands): 95 s (5,484 irreducible k-points) and 17 min (15,334 irreducible k-points) on 32 vCPUs (AMD EPYC).", "Together these used 18 vCPU-hours."]}}